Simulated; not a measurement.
{"formula": "K2NaTlBr4", "space_group": "P2/m", "property": "orbital make-up of the electronic states", "method": {"name": "r²SCAN+rVV10, with Löwdin's projections of the states", "program": "our DFT code", "known_error": "In our tests on 61 crystals, our DFT code and VASP agreed within 0.05 eV on a centre and 1 point on a share nine times in ten, but another choice of orbitals often changes a share by 10 to 60% of itself, and typically moves a centre by 0.1 eV, or by 0.3 for an early metal's d and 0.7 for a metal's p."}, "notes": ["Our DFT code projects the states on free atoms' orbitals, made orthogonal by Löwdin's method, and our own script averages over energy, so counts and shares are approximate.", "A shell's centre is the mean energy of the middle 80% of its filled states, over all its element's atoms, and its marks are the means around their 10% and 90% points. Its count includes its share of the bonds, so a formally empty shell has one too.", "Energies are from the valence-band top, and states are counted down to −17 eV. A shell may have gaps between its marks, so its centre is a mean and needn't be a level. Weight in a distant band can pull a mark far out, and the centre too.", "The shares of the highest filled and the lowest empty state are means over any states that are degenerate with them. Those within 0.3 eV can differ, since a flatter band nearby can outweigh that state.", "The rest of the states lies in shells that aren't named, such as most elements' outer s, or in no orbital, as between the atoms. Most metals' empty p shells aren't projected on, so their neighbours' counts and shares take in part of that weight.", "These states are calculated without spin–orbit coupling, which would split Br 4p and Tl 6p.", "The remaining notes are on the crystal's structure and ground state.", "Without spin–orbit coupling, the gap in r²SCAN+rVV10 of a halide of Tl or Pb is typically about 10% too narrow.", "With spin–orbit coupling a gap in r²SCAN+rVV10 is usually too narrow, so it needn't be nearer the real one than the gap without."], "values": {"filled_shells": {"K 3p": {"electrons_per_atom": 6.0, "centre_eV": -12.48, "lower_mark_eV": -12.8, "upper_mark_eV": -12.2}, "Tl 6s": {"electrons_per_atom": 1.9, "centre_eV": -3.3, "lower_mark_eV": -4.5, "upper_mark_eV": -0.2}, "Tl 6p": {"electrons_per_atom": 0.9, "centre_eV": null, "lower_mark_eV": null, "upper_mark_eV": -1.6}, "Br 4p": {"electrons_per_atom": 5.7, "centre_eV": -1.61, "lower_mark_eV": -2.4, "upper_mark_eV": -1.0}}, "shares_within_0.3_eV_of_the_valence_band_top_percent": {"Br 4p": 68, "Tl 6s": 29, "the rest": 2}, "shares_within_0.3_eV_of_the_conduction_band_bottom_percent": {"Tl 6p": 57, "Br 4p": 7, "the rest": 35}, "shares_of_the_highest_filled_state_percent": {"Br 4p": 71, "Tl 6s": 28, "the rest": 2}, "shares_of_the_lowest_empty_state_percent": {"Tl 6p": 55, "Br 4p": 6, "the rest": 39}}, "structure": {"cell": {"a": 7.811, "b": 4.525, "c": 7.954, "beta": 109.21}, "sites": [["K", "1a", 0, 0, 0], ["K", "1f", 0, 0.5, 0.5], ["Na", "1e", 0.5, 0.5, 0], ["Tl", "1g", 0.5, 0, 0.5], ["Br", "2m", 0.2652, 0, 0.7697], ["Br", "2n", 0.2556, 0.5, 0.2341]], "relaxed_in": "r²SCAN+rVV10", "starting_structure": "a calculated one from the Alexandria database"}, "ground_state": {"method": "r²SCAN+rVV10", "program": "our DFT code", "energy_above_hull_meV_per_atom": 31, "magnetic_order": "none"}, "notes_on_the_results": {"notes": ["Part of Tl 6p lies far down, among the s bands, which pull its lower mark down to −13.9 eV, and can pull its centre too, which comes out at −3.89 eV, so neither is given as a value.", "The highest energy at which K 3p holds most of the states is −12.12 eV, and the next band begins 2.30 eV above that."]}, "run_times": {"this_property": ["Our DFT code, r²SCAN+rVV10 single point with density of states (8 atoms, 96 k-points, 768-point k-mesh for the density of states): 35 s on 16 vCPUs (Intel Xeon)."]}}